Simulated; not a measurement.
{"formula": "PbI2", "space_group": "R-3m", "property": "relaxed structure and formation energy", "method": {"name": "r²SCAN+rVV10", "program": "dft", "known_error": "On layered crystals in our tests, it missed measured formation enthalpies by 0.08 eV per atom and volumes by 1.9% on average. Its competing phases and elements may have used any of our builds. Put on one zero, their energies agreed within 0.13 meV per atom in nine of ten, but about one magnetic run in fifty ended in another state."}, "notes": ["A learned potential took the relaxation's first steps, and DFT finished it. No distortion of lower symmetry was looked for, except any that an order of spins or orbitals brings, so the crystal may be unstable against one.", "The values with spin–orbit coupling rest on a further run, with no atom moved. All the others leave it out. In our tests on four compounds of Pb, formation energies lay 0.12 eV per atom below measured enthalpies on average without the coupling, and 0.03 below with it.", "The hull is built from a list of measured and predicted phases of these elements, in the same method. Most of those were relaxed by a learned potential and then loosely by DFT, which in a few left the potential's cell as it was.", "Without spin–orbit coupling, which lowers free atoms of Tl, Pb, Bi and Po, the cohesive energy is too high.", "A label such as Pb1 counts that element's sites, in the structure's order.", "The formation energy is relative to fcc Pb and solid I₂.", "The list of phases keeps few compounds that are far from stable, so others may well be bound, and the lowest mixture would then be lower.", "Without spin–orbit coupling, the gap in r²SCAN+rVV10 of a halide of Tl or Pb is typically about 10% too narrow.", "With spin–orbit coupling a gap in r²SCAN+rVV10 is usually too narrow, so it needn't be nearer the real one than the gap without."], "structure": {"cell": {"a": 4.56, "c": 42.418}, "sites": [["Pb", "3a", 0, 0, 0], ["Pb", "3b", 0, 0, 0.5], ["I", "6c", 0, 0, 0.1223], ["I", "6c", 0, 0, 0.289]], "relaxed_in": "r²SCAN+rVV10", "before_relaxation": {"source": "a measured one from the Crystallography Open Database", "space_group": "R-3m", "cell": {"a": 4.557, "c": 41.874}, "sites": [["Pb", "3a", 0, 0, 0], ["Pb", "3b", 0, 0, 0.5], ["I", "6c", 0, 0, 0.123], ["I", "6c", 0, 0, 0.289]]}}, "values": {"formation_energy_eV_per_atom": -0.732, "energy_above_hull_meV_per_atom": 0, "cohesive_energy_eV_per_atom": 2.74, "band_gap_eV": 2.59, "gap_is_direct": true, "least_direct_gap_eV": 2.59, "density_g_per_cm3": 6.01, "volume_Å3_per_atom": 42.43, "magnetic_order": "none", "formation_energy_with_spin_orbit_eV_per_atom": -0.645, "band_gap_with_spin_orbit_eV": 1.74, "least_direct_gap_with_spin_orbit_eV": 1.74, "dimensions_of_bonding": 2, "is_polar": false, "nearest_neighbours_Å": {"Pb–I": 3.24}, "neighbours": {"Pb1": "6 I at 3.24 Å [PbI₆ octahedron]", "Pb2": "6 I at 3.24 Å [PbI₆ octahedron]", "I1": "3 Pb at 3.24 Å", "I2": "3 Pb at 3.24 Å"}, "lowest_mixture_of_other_formulas": [{"formula": "I2", "share_of_atoms": 0.667}, {"formula": "Pb", "share_of_atoms": 0.333}], "energy_above_that_mixture_meV_per_atom": -732}, "measured": ["Measured at an unlisted temperature: a = 4.557 Å and c = 41.874 Å (Wyckoff, Crystal Structures, volume 1, 1963; COD 9009143). The relaxed volume is 1.4% larger. In the measured cell, the relaxed fractional coordinates put every atom within 0.03 Å of its measured place.", "Measured on PbI2 (P-3m1): band gap 2.3 eV.", "Measured on PbI2 (2H, P-3m1): band gap 2.53 eV.", "Measured on PbI2 (hexagonal, P-3m1): band gap 2.32 eV (298 K).", "Measured on PbI2 (2H, P-3m1): band gap 2.55 eV (series limit of Wannier exciton lines, optical absorption).", "Measured on PbI2 (P-3m1): band gap 2.5 eV (earlier measurements by other methods).", "Measured on PbI2 (P-3m1): cohesive energy 139.7 kcal/mol, or 2.019 eV per atom.", "Measured on PbI2 (P-3m1): cohesive energy 2.02 eV per atom (heats of formation).", "Measured on PbI2 (P-3m1): density 6.2 g/cm³ (300 K).", "Measured on PbI2 (hexagonal, P-3m1): density 6160 kg/m³ (298 K).", "Measured on PbI2 (2H, P-3m1): density 6.16 g/cm³.", "Measured on PbI2 (P-3m1): formation enthalpy -175.5 kJ/mol (standard enthalpy quoted from a thermochemical table).", "Measured on PbI2 (P-3m1): formation enthalpy -0.6038 eV/atom (298 K).", "Measured on PbI2 (CdI2 type, P-3m1): formation enthalpy -41.85 kcal/mol, or -0.6049 eV/atom (298 K).", "Measured: volume 41.84 Å³/atom (diffraction)."], "notes_on_the_results": {"notes": ["Through its 6 I, each Pb shares edges with 6 Pb.", "The strongest bonds, judged by their lengths, form layers, and the shortest contact between those is I–I at 4.23 Å.", "Another structure of this formula, a measured one (COD 9009114) in space group P-3m1, is level with the crystal, and has nearly the same volume.", "No moments survive from a start with parallel spins.", "The band gap is direct, at Γ."]}, "run_times": {"relaxation_and_ground_state": ["r²SCAN+rVV10 single point, 2 runs (6 atoms): 5 s (25 k-points) and 12 s (49 k-points, spin-polarised) on 4 vCPUs (AMD EPYC).", "r²SCAN+rVV10 relaxation (6 atoms, 49 k-points, 7 steps): 15 s on 4 vCPUs (AMD EPYC).", "r²SCAN+rVV10 relaxation (6 atoms, 169 k-points, 3 steps): 6 s on 16 vCPUs (AMD EPYC).", "r²SCAN+rVV10 single point with band energies, 2 runs (6 atoms, 49 k-points): 10 s (bands at 18 k-points) and 12 s (bands at 41 k-points) on 4 vCPUs (AMD EPYC).", "r²SCAN+rVV10+SOC single point with band energies (6 atoms, 25 k-points, bands at 7 k-points): 12 s on 4 vCPUs (AMD EPYC).", "r²SCAN+rVV10+SOC single point with band energies (6 atoms, 25 k-points, with a search for the band edges over many further k-points): 6 s on 16 vCPUs (AMD EPYC).", "Together these used 7.6 vCPU-minutes."]}}